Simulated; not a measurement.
{"material": "amorphous SiO₂/largely crystalline HfO₂ with an oxide layer of 75% Sc and 25% Bi", "family": "dipole layers between amorphous silica and largely crystalline hafnia", "design": {"dopant": "Bi", "codopant": "Sc", "share": 75}, "added_cations_1e14_per_cm2": {"Bi": 1.81, "Sc": 5.44}, "method": "Learned potentials made this structure. NEP89 quenched the two films, and PET-MAD relaxed them, and then, with every mass set to 25 u, melted the middle of the stack at 5000 K, held it at 3200 K for 4.5 ps, cooled it to 1400 K in 9 ps and then to 100 K, and relaxed it. r²SCAN at 500 eV (PAW, Γ point, dipole correction) then relaxed it for up to 12 steps, towards 0.12 eV/Å. Atoms tagged 0 stayed where the potentials put them, and those tagged 2 moved as one body. The undoped stacks' and crystalline oxides' values were calculated beforehand in the DFT code, with the same PAW files. A threshold shift is the vacuum step of a blank, which is the same stack with a layer of HfO₂, less this stack's.", "check_against_measurements": "This method missed its check: for six elements, differences between mean shifts were 0.32 V off, where 0.25 was allowed and predicting no change gives 0.44. That supports a large change's direction, and not its size. The other quantities are unchecked. No measured shift was compared for Bi. Measured with Sc alone, in other stacks: −0.05 V for a whole film of its oxide, with fixed charge taken out (Adachi et al., ECS Transactions 11(4), 157, 2007).", "limits": "There is no silicon channel, gate metal or fixed charge, and the layer was put at the interface by hand. The potentials have no explicit long-range electrostatics. PET-MAD's energies favour large dipoles more than r²SCAN's do, so it probably exaggerates differences between layers. The slab's free faces can set its gap. The melt's height is fixed by an assumed volume for each oxide, which the added thickness mostly repeats.", "note": "This is one small glass. Its step scatters from glass to glass by 0.6 to 1.2 V, depending on the layer, so only the mean of many is a prediction. A state's shares are as the DFT code divides it among the atoms, and another division would give other shares.", "zero_of_the_shifts": "The blank only adds HfO₂ to HfO₂, which should shift nothing, yet its vacuum step lies 0.26 ± 0.05 V from that of the stack with no layer, for an unknown cause. So the zero of these shifts is unsure by about that much, and those from the blank were mostly more negative than the measured ones.", "threshold_shift_of_all_cells_V": {"mean": -0.292, "standard_error": 0.066, "cells": 126, "mean_from_the_stack_with_no_layer": -0.022}, "r2SCAN": {"vacuum_step_hafnia_less_silica_eV": -2.385, "slab_gap_eV": 3.358, "highest_filled_state_shares": {"O": 0.94, "Si": 0.03, "Hf": 0.0, "Sc": 0.02, "Bi": 0.0}, "lowest_empty_state_shares": {"O": 0.42, "Si": 0.0, "Hf": 0.1, "Sc": 0.14, "Bi": 0.33}, "threshold_shift_V": 0.683, "largest_force_left_eV_per_angstrom": 0.078, "dopants": {"Bi": {"effective_coordination_number": 4.32, "oxygen_bond_angstrom": 2.277, "share_of_its_oxygens_on_Si": 0.6, "share_of_its_oxygens_on_Hf": 0.5}, "Sc": {"effective_coordination_number": 4.41, "oxygen_bond_angstrom": 2.073, "share_of_its_oxygens_on_Si": 0.48, "share_of_its_oxygens_on_Hf": 0.6}}, "Si_O_Si_bridges": 40, "oxygens_on_one_Si": 16, "O_O_bonds": 0}, "structure_from_the_learned_potentials": {"cell_angstrom": [10.5, 10.5, 29.0], "elements": "O O O O O Si Si Si Si O Si Si O O O O O O O O Si Si O O Si Si O O O O Si O O Si Si O O Si O O Si Si Si Si O Si O O O O O O Si Si O O O Si O O O O O Si O O O O O Si O O Hf O Hf Hf Hf Hf O O O O O O O O O O O Hf O O O O O O O O O O O O O O Hf Hf Hf O O O O O Hf Hf Hf O O O O O Hf Hf Hf Hf Hf Hf O Hf O Hf Hf O O O O O Hf Hf O O Hf O O O O O Sc O O O Bi Sc O Sc O O Sc Bi O Sc O Sc O O", "tags": "01101001111001001110010101100011110000111111101110000111000000000011100122111121112121122122212112121221121221212121121212212222112211112122211211111111111111111111", "positions_angstrom": [[1.5, 6.109, 8.686], [0.194, 2.437, 11.357], [2.082, 8.816, 12.308], [9.453, 1.032, 5.359], [0.006, 5.41, 12.529], [4.208, 8.184, 6.364], [9.647, 2.476, 6.154], [9.566, 6.56, 11.834], [1.879, 9.208, 10.756], [3.358, 9.43, 10.181], [7.268, 3.9, 9.566], [3.072, 6.487, 8.552], [7.533, 4.379, 8.055], [1.149, 8.093, 14.629], [8.498, 3.562, 5.74], [2.8, 2.696, 7.678], [0.948, 0.008, 10.905], [2.194, 1.495, 12.708], [5.208, 6.173, 12.17], [9.347, 2.106, 7.717], [7.524, 4.675, 6.469], [1.486, 1.477, 11.244], [7.769, 8.031, 7.798], [2.49, 0.572, 15.218], [6.704, 9.218, 7.827], [0.263, 7.066, 9.052], [8.009, 6.138, 12.278], [3.265, 4.152, 5.594], [8.193, 6.123, 6.084], [9.105, 8.671, 5.558], [1.464, 1.258, 14.161], [8.265, 1.804, 12.14], [9.109, 0.815, 9.863], [9.173, 2.121, 10.84], [9.963, 10.041, 5.87], [0.976, 9.902, 5.351], [5.645, 8.907, 6.642], [2.952, 1.328, 8.543], [5.387, 0.246, 11.282], [2.418, 1.825, 9.992], [6.599, 5.436, 11.806], [3.679, 5.878, 11.664], [2.458, 8.018, 13.63], [7.442, 4.033, 16.144], [9.74, 6.534, 10.199], [2.338, 2.895, 6.121], [7.762, 9.718, 15.094], [3.517, 6.52, 10.172], [6.682, 5.283, 10.217], [3.351, 7.867, 7.717], [0.69, 3.065, 5.989], [9.98, 10.101, 7.492], [4.397, 5.188, 6.232], [4.816, 10.144, 9.934], [5.862, 9.116, 9.221], [6.682, 4.003, 12.59], [5.934, 4.643, 6.029], [2.359, 10.478, 5.966], [3.961, 5.355, 7.8], [3.424, 9.337, 5.544], [2.252, 0.192, 7.598], [2.692, 1.472, 5.371], [4.458, 0.77, 8.806], [8.807, 7.499, 6.691], [10.143, 7.243, 7.554], [4.354, 6.725, 5.617], [1.011, 8.32, 9.746], [8.759, 3.558, 10.2], [6.349, 2.684, 10.005], [9.003, 0.622, 8.274], [7.481, 0.161, 7.844], [2.784, 6.538, 12.984], [3.977, 4.979, 23.22], [5.127, 3.228, 23.645], [5.499, 7.389, 18.483], [5.442, 0.415, 18.458], [3.394, 5.137, 19.617], [0.051, 4.887, 19.443], [10.377, 3.238, 23.649], [1.595, 10.202, 20.058], [6.749, 6.846, 20.0], [3.738, 7.066, 19.496], [2.685, 3.236, 23.596], [9.125, 6.254, 19.541], [5.448, 4.98, 21.831], [0.422, 5.211, 17.553], [3.155, 4.367, 15.226], [5.446, 8.481, 21.829], [10.374, 10.237, 23.644], [6.846, 1.01, 15.473], [7.932, 10.235, 23.594], [7.974, 8.485, 21.637], [5.448, 1.483, 21.826], [7.855, 4.65, 17.575], [2.682, 10.233, 23.592], [6.638, 3.123, 20.037], [1.455, 6.422, 19.922], [2.726, 1.488, 21.637], [0.847, 5.404, 15.179], [2.724, 8.487, 21.632], [1.619, 3.448, 19.99], [5.124, 10.232, 23.642], [5.122, 6.73, 23.644], [1.04, 2.153, 17.637], [3.408, 9.61, 16.182], [1.312, 10.238, 22.119], [2.132, 1.508, 19.284], [7.975, 4.984, 21.639], [10.373, 6.734, 23.645], [3.682, 8.544, 14.532], [7.93, 6.738, 23.595], [7.339, 8.363, 17.926], [6.566, 3.232, 22.119], [8.109, 1.626, 19.534], [1.316, 3.238, 22.121], [2.396, 7.785, 17.061], [9.451, 0.186, 19.106], [7.977, 1.487, 21.638], [4.358, 9.158, 18.337], [7.934, 3.235, 23.596], [7.385, 4.894, 19.455], [3.975, 8.481, 23.217], [9.225, 8.485, 23.222], [0.597, 6.996, 16.373], [6.562, 6.732, 22.12], [9.228, 4.984, 23.223], [2.681, 6.737, 23.588], [3.98, 1.481, 23.22], [2.968, 4.474, 17.803], [1.557, 3.863, 16.362], [6.563, 10.233, 22.119], [0.196, 8.487, 21.832], [0.121, 8.315, 18.276], [7.115, 1.344, 17.758], [2.077, 10.242, 17.745], [4.011, 1.667, 18.908], [9.229, 1.487, 23.224], [2.139, 8.424, 19.056], [0.198, 1.49, 21.833], [2.726, 4.982, 21.635], [1.311, 6.736, 22.116], [9.704, 8.036, 12.464], [5.574, 6.852, 16.557], [0.196, 4.986, 21.831], [9.173, 3.41, 19.569], [8.215, 2.673, 15.563], [6.214, 1.896, 11.89], [5.891, 3.56, 16.197], [7.794, 5.19, 15.051], [5.188, 0.101, 16.394], [8.674, 3.883, 13.488], [9.763, 9.071, 14.08], [6.689, 10.469, 19.974], [1.774, 4.646, 13.404], [6.048, 1.505, 13.885], [3.072, 4.412, 11.888], [8.675, 8.224, 19.472], [10.49, 0.052, 17.267], [1.068, 2.803, 14.615], [4.572, 4.936, 16.489], [0.128, 0.343, 14.139], [7.403, 7.882, 15.971], [9.361, 7.757, 15.745], [5.289, 5.216, 18.731]]}, "structure_after_r2SCAN": {"cell_angstrom": [10.5, 10.5, 29.0], "elements": "O O O O O Si Si Si Si O Si Si O O O O O O O O Si Si O O Si Si O O O O Si O O Si Si O O Si O O Si Si Si Si O Si O O O O O O Si Si O O O Si O O O O O Si O O O O O Si O O Hf O Hf Hf Hf Hf O O O O O O O O O O O Hf O O O O O O O O O O O O O O Hf Hf Hf O O O O O Hf Hf Hf O O O O O Hf Hf Hf Hf Hf Hf O Hf O Hf Hf O O O O O Hf Hf O O Hf O O O O O Sc O O O Bi Sc O Sc O O Sc Bi O Sc O Sc O O", "tags": "01101001111001001110010101100011110000111111101110000111000000000011100122111121112121122122212112121221121221212121121212212222112211112122211211111111111111111111", "positions_angstrom": [[1.5, 6.109, 8.686], [0.177, 2.454, 11.326], [2.052, 8.872, 12.259], [9.453, 1.032, 5.359], [0.028, 5.421, 12.423], [4.208, 8.184, 6.364], [9.647, 2.476, 6.154], [9.559, 6.55, 11.753], [1.855, 9.231, 10.698], [3.336, 9.425, 10.133], [7.241, 3.899, 9.549], [3.072, 6.487, 8.552], [7.533, 4.379, 8.055], [1.164, 8.112, 14.549], [8.498, 3.562, 5.74], [2.8, 2.696, 7.678], [0.925, 0.035, 10.826], [2.191, 1.501, 12.643], [5.219, 6.227, 12.171], [9.347, 2.106, 7.717], [7.524, 4.675, 6.469], [1.465, 1.492, 11.193], [7.769, 8.031, 7.798], [2.498, 0.582, 15.13], [6.704, 9.218, 7.827], [0.256, 7.057, 9.031], [8.013, 6.108, 12.215], [3.265, 4.152, 5.594], [8.193, 6.123, 6.084], [9.105, 8.671, 5.558], [1.454, 1.258, 14.084], [8.255, 1.846, 12.141], [9.08, 0.825, 9.866], [9.151, 2.135, 10.823], [9.963, 10.041, 5.87], [0.976, 9.902, 5.351], [5.645, 8.907, 6.642], [2.952, 1.328, 8.543], [5.346, 0.227, 11.278], [2.427, 1.853, 9.98], [6.576, 5.441, 11.778], [3.705, 5.904, 11.63], [2.459, 8.04, 13.54], [7.42, 4.045, 16.021], [9.693, 6.512, 10.126], [2.338, 2.895, 6.121], [7.779, 9.639, 14.939], [3.54, 6.549, 10.152], [6.607, 5.262, 10.193], [3.351, 7.867, 7.717], [0.69, 3.065, 5.989], [9.98, 10.101, 7.492], [4.397, 5.188, 6.232], [4.802, 10.128, 9.915], [5.864, 9.11, 9.222], [6.635, 4.008, 12.561], [5.934, 4.643, 6.029], [2.359, 10.478, 5.966], [3.961, 5.355, 7.8], [3.424, 9.337, 5.544], [2.252, 0.192, 7.598], [2.692, 1.472, 5.371], [4.458, 0.77, 8.806], [8.807, 7.499, 6.691], [10.143, 7.243, 7.554], [4.354, 6.725, 5.617], [0.971, 8.313, 9.741], [8.725, 3.583, 10.215], [6.348, 2.656, 9.972], [9.003, 0.622, 8.274], [7.481, 0.161, 7.844], [2.762, 6.557, 12.904], [4.066, 4.964, 23.064], [5.216, 3.213, 23.489], [5.546, 7.393, 18.33], [5.504, 0.431, 18.31], [3.457, 5.125, 19.456], [0.101, 4.876, 19.309], [10.466, 3.223, 23.493], [1.674, 10.187, 19.919], [6.807, 6.852, 19.854], [3.778, 7.056, 19.315], [2.774, 3.221, 23.44], [9.173, 6.238, 19.387], [5.537, 4.965, 21.675], [0.46, 5.208, 17.424], [3.17, 4.324, 15.079], [5.536, 8.466, 21.673], [10.463, 10.222, 23.488], [6.906, 0.954, 15.341], [8.021, 10.22, 23.439], [8.063, 8.47, 21.481], [5.537, 1.468, 21.67], [7.92, 4.608, 17.446], [2.771, 10.218, 23.436], [6.699, 3.107, 19.885], [1.507, 6.413, 19.785], [2.815, 1.473, 21.481], [0.899, 5.417, 15.052], [2.814, 8.472, 21.476], [1.692, 3.435, 19.836], [5.213, 10.217, 23.486], [5.211, 6.715, 23.488], [1.064, 2.13, 17.489], [3.457, 9.62, 16.062], [1.402, 10.223, 21.963], [2.182, 1.49, 19.128], [8.064, 4.969, 21.484], [10.462, 6.719, 23.489], [3.704, 8.56, 14.418], [8.019, 6.723, 23.439], [7.396, 8.31, 17.75], [6.655, 3.217, 21.964], [8.182, 1.618, 19.376], [1.405, 3.223, 21.965], [2.444, 7.794, 16.93], [9.552, 0.22, 18.948], [8.066, 1.472, 21.482], [4.43, 9.174, 18.208], [8.023, 3.22, 23.44], [7.429, 4.885, 19.302], [4.064, 8.466, 23.062], [9.314, 8.47, 23.067], [0.631, 6.994, 16.259], [6.651, 6.716, 21.964], [9.317, 4.969, 23.068], [2.77, 6.722, 23.432], [4.069, 1.466, 23.064], [3.002, 4.49, 17.653], [1.583, 3.873, 16.222], [6.652, 10.218, 21.963], [0.286, 8.472, 21.677], [0.164, 8.3, 18.147], [7.189, 1.337, 17.604], [2.118, 10.242, 17.615], [4.052, 1.664, 18.743], [9.318, 1.472, 23.068], [2.175, 8.409, 18.911], [0.287, 1.475, 21.677], [2.815, 4.967, 21.479], [1.4, 6.721, 21.96], [9.698, 8.027, 12.371], [5.568, 6.863, 16.412], [0.285, 4.971, 21.675], [9.236, 3.395, 19.428], [8.191, 2.707, 15.392], [6.17, 1.887, 11.845], [5.883, 3.563, 16.119], [7.726, 5.252, 14.968], [5.243, 0.103, 16.266], [8.655, 3.901, 13.39], [9.755, 9.055, 13.982], [6.765, 10.459, 19.815], [1.76, 4.626, 13.272], [6.025, 1.477, 13.823], [3.139, 4.422, 11.841], [8.717, 8.193, 19.292], [10.554, 0.088, 17.096], [1.032, 2.797, 14.526], [4.569, 4.955, 16.321], [0.124, 0.34, 14.078], [7.431, 7.771, 15.781], [9.391, 7.716, 15.623], [5.348, 5.22, 18.591]]}, "run_times": ["melt and quench of 2 cells with the learned potential PET-MAD, 64 runs (164 atoms): 3,296 to 5,388 s each on 4 vCPUs (AMD EPYC).", "r²SCAN relaxation, 126 runs (164 atoms): 92 to 1,962 s each on 16 vCPUs (AMD EPYC, Intel Xeon).", "HSE06 single point, 4 runs (164 atoms): 405 to 858 s each on 16 vCPUs (AMD EPYC, Intel Xeon)."]}